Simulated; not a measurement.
{"series": "Loss of Cl from TaCl3Z (Z doubly bound) as a radical, in the gas", "what_changes": "the ligand Z, which stays", "about": "These values are gathered from the members' own records, and the series may have further members that aren't given here. A pair of members is compared in the methods that have both. The methods disagree on it if two put it in opposite orders, each by more than any stated margin, and it's otherwise too close to tell if one is within that margin. Signs are counted likewise. A percentage is null where the mean size is within the margin. Agreement between methods doesn't show that they're right.", "quantities": [{"quantity": "the reaction's enthalpy at 298 K, in kJ/mol", "methods_and_checks": ["Single points, in Gaussian bases, on PBE0-D3(BJ) structures, with shared vibrational and spin–orbit terms. CCSD(T) is in a triple-zeta basis, with MP2's correction to quadruple zeta. A member may never have been made. The check that follows covers only the members that are marked as within it. On 30 measured transition metals' bond enthalpies (nearly all to F, Cl or methyl, and none of them to Zr or Hf), ωB97M-V is off by a mean of 18 kJ/mol (4.8%), and passes the marks that were set beforehand."], "members": [{"member": "TaOCl3 (Z = O)", "note": "It's within the check.", "ωB97M-V": 466.8, "PBE0-D3(BJ)": 468.7, "r²SCAN-D4": 477.0, "ωB97M(2)": 470.1, "CCSD(T)": 464.7}, {"member": "Ta(NEt)Cl3 (Z = NEt, ethylimido)", "note": "It's within the check.", "ωB97M-V": 470.7, "PBE0-D3(BJ)": 472.4, "r²SCAN-D4": 478.5, "ωB97M(2)": 475.1, "CCSD(T)": 468.9}, {"member": "Ta(NtBu)Cl3 (Z = NtBu, tert-butylimido)", "note": "It's within the check.", "ωB97M-V": 472.4, "PBE0-D3(BJ)": 474.0, "r²SCAN-D4": 479.9, "ωB97M(2)": 476.7, "CCSD(T)": 470.5}], "agreement": {"margin": 4.0, "all methods": {"on_each_member's_sign": {"agree": 3, "disagree": 0}, "on_each_pair's_order": {"agree": 0, "disagree": 0, "too_close_to_tell": 3}}, "PBE0-D3(BJ) against ωB97M-V": {"on_each_member's_sign": {"agree": 3, "disagree": 0}, "on_each_pair's_order": {"agree": 1, "disagree": 0, "too_close_to_tell": 2}, "mean_difference": 1.73, "mean_absolute_difference_as_percent_of_the_mean_size": 0.4, "mean_absolute_difference_in_changes_between_members_as_percent_of_their_mean_size": null}, "r²SCAN-D4 against ωB97M-V": {"on_each_member's_sign": {"agree": 3, "disagree": 0}, "on_each_pair's_order": {"agree": 0, "disagree": 0, "too_close_to_tell": 3}, "mean_difference": 8.5, "mean_absolute_difference_as_percent_of_the_mean_size": 1.8, "mean_absolute_difference_in_changes_between_members_as_percent_of_their_mean_size": null}, "ωB97M(2) against ωB97M-V": {"on_each_member's_sign": {"agree": 3, "disagree": 0}, "on_each_pair's_order": {"agree": 1, "disagree": 0, "too_close_to_tell": 2}, "mean_difference": 4.0, "mean_absolute_difference_as_percent_of_the_mean_size": 0.9, "mean_absolute_difference_in_changes_between_members_as_percent_of_their_mean_size": null}, "CCSD(T) against ωB97M-V": {"on_each_member's_sign": {"agree": 3, "disagree": 0}, "on_each_pair's_order": {"agree": 1, "disagree": 0, "too_close_to_tell": 2}, "mean_difference": -1.93, "mean_absolute_difference_as_percent_of_the_mean_size": 0.4, "mean_absolute_difference_in_changes_between_members_as_percent_of_their_mean_size": null}}}, {"quantity": "the length of the bond that breaks, in Å", "methods_and_checks": ["Relaxed in PBE0-D3(BJ), in the DFT code. On 33 measured gas-phase bond lengths, PBE0-D3(BJ) is off by a mean of 0.009 Å (0.5%), and passes the marks that were set beforehand."], "members": [{"member": "TaOCl3 (Z = O)", "PBE0-D3(BJ)": 2.271}, {"member": "Ta(NEt)Cl3 (Z = NEt, ethylimido)", "PBE0-D3(BJ)": 2.285}, {"member": "Ta(NtBu)Cl3 (Z = NtBu, tert-butylimido)", "PBE0-D3(BJ)": 2.286}]}]}